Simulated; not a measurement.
{"formula": "La3Ga", "space_group": "Pm-3m", "property": "surface energy and work function", "of": {"face": "(1 0 0)", "terminations": ["LaGa, with 2 La at 2.47 Å beneath it as cut", "2 La, with LaGa at 2.47 Å beneath it as cut"]}, "method": {"name": "r²SCAN on a slab", "program": "dft", "known_error": "In our r²SCAN tests, work functions were 0.2 eV too low on average and up to 0.7 (37 faces of 16 crystals), and five elements' mean surface energies within 21% of measurement; compounds' are untested."}, "notes": ["The surface stress is rough: in our test on one face of a metal, it went from 0.8 to 1.9 N/m with the mesh and the thickness.", "The cut breaks 16.4 La–Ga (3.49 Å) and 16.4 La–La (3.49 Å) bonds per nm², for the two new faces together.", "The slab's two sides differ, so its energy and stress are their means, and any pair of numbers is in the order of the terminations.", "The slab is bare and stoichiometric. A learned potential (PET-OMat) chose its cut and starting positions, from which r²SCAN relaxed it, with its middle held. A reconstruction may have been missed, and no other thickness was tried.", "The remaining notes are on the crystal's structure and ground state.", "A real form can lie above another if it is made at high pressure or temperature. DFT can also misrank two forms, as r²SCAN puts rutile above anatase, and hcp Co above bcc."], "structure": {"cell": {"a": 4.933}, "sites": [["La", "3c", 0, 0.5, 0.5], ["Ga", "1a", 0, 0, 0]], "relaxed_in": "r²SCAN", "starting_structure": "a calculated one from the Materials Project", "slab": {"atoms": 12, "thickness_A": 14.8, "surface_cell": {"a": 4.93, "b": 4.93, "gamma": 90.0}}}, "values": {"mean_surface_energy_J_per_m2": 0.79, "work_function_eV": [2.43, 2.92], "mean_tensile_surface_stress_averaged_over_directions_N_per_m": 1.4, "outer_atoms_move_out_from_slab_middle_A": [{"La": 0.44, "Ga": -0.23}, {"La": -0.04}]}, "ground_state": {"method": "r²SCAN", "program": "dft", "energy_above_hull_meV_per_atom": 72, "magnetic_order": "none"}, "notes_on_the_results": {"notes": ["Another cut of this face gives 0.93 J/m².", "The remaining notes are on the crystal's structure and ground state.", "The crystal lies 72 meV per atom above another structure of this formula, one from our own calculations in space group P2_1/c."]}, "run_times": {"this_property": ["The learned potential PET-OMat, first guess at the structure, which DFT may not use (4 atoms): 10 s on 4 vCPUs (AMD EPYC).", "The learned potential PET-OMat, screening and relaxations of candidate slabs, 3 runs (at most 112 atoms): from 26 s (1 face) to 2.6 min (9 faces) on 16 vCPUs, summing to 3.5 min.", "r²SCAN relaxation in a fixed cell, 4 runs (cell with vacuum): from 13 s (12 atoms, 64 k-points, 4 steps) to 1.8 min (16 atoms, 48 k-points, 8 steps) on 16 vCPUs (AMD EPYC), summing to 3.6 min.", "r²SCAN single point, 3 runs (cell with vacuum): from 18 s (20 atoms, 64 k-points) to 75 s (16 atoms, 88 k-points) on 16 vCPUs (AMD EPYC), summing to 2.7 min.", "r²SCAN single point, 5 runs: from 16 s (4 atoms, 1,694 k-points) to 41 s (12 atoms, 121 k-points, cell with vacuum) on 4 vCPUs (AMD EPYC), summing to 2.6 min.", "Together these used 2.8 vCPU-hours.", "These runs were for 4 cuts of its faces together."]}}